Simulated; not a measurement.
{"formula": "La3Pt4Sn4", "space_group": "Immm", "property": "plasma frequency and Fermi velocity", "method": {"name": "r²SCAN", "program": "The DFT code and BoltzTraP2 26.3.1", "known_error": "In our tests on 28 metals, its plasma frequencies missed the measured ones by 13% in the median and were mostly too high, most of all in the magnets Fe and FeSn, at 1.7 and 2.6 times the measured."}, "notes": ["BoltzTraP2 interpolated the bands from 7069 irreducible k-points. The sums over the Fermi surface are at 300 K, without spin–orbit coupling. The plasma frequency is Drude's, unscreened. All electrons are taken to have one mean free path λ, which isn't calculated. Correlations that make electrons heavier are left out."], "structure": {"cell": {"a": 4.345, "b": 7.611, "c": 15.434}, "sites": [["La", "2a", 0, 0, 0], ["La", "4j", 0.5, 0, 0.3833], ["Pt", "4h", 0, 0.1974, 0.5], ["Pt", "4i", 0, 0, 0.2191], ["Sn", "8l", 0, 0.3003, 0.3303]], "relaxed_in": "r²SCAN", "starting_structure": "a calculated one from the Alexandria database"}, "values": {"plasma_frequency_eV": 3.1, "rms_fermi_velocity_1e5_m_per_s": 3.78, "resistivity_times_mean_free_path_1e-16_ohm_m2": 22.1, "lowest_plasma_frequency_eV": 2.52, "highest_plasma_frequency_eV": 3.65, "resistivity_times_mean_free_path_along_best_axis_1e-16_ohm_m2": 15.6, "resistivity_times_mean_free_path_along_worst_axis_1e-16_ohm_m2": 32.1}, "ground_state": {"method": "r²SCAN", "program": "dft", "energy_above_hull_meV_per_atom": 53, "magnetic_order": "none"}, "notes_on_the_results": {"notes": ["The plasma frequency is 3.65 eV along a, 3.03 along c and 2.52 along b, with a root mean square of 3.10. On their own k-mesh, these sums have 0.60 states per eV and atom at the Fermi level.", "The resistivity times λ is 15.6 × 10⁻¹⁶ Ω m² along a, 24.7 along c and 32.1 along b, with a harmonic mean of 22.1."]}, "run_times": {"this_property": ["r²SCAN single point with band energies, 17 runs (11 atoms, 192 k-points): from 12 s (bands at 60 k-points) to 71 s (bands at 1,178 k-points) on 16 vCPUs (AMD EPYC), summing to 11 min.", "BoltzTraP2, band interpolation and Boltzmann transport, 5 runs (11 atoms, 7 bands): from 4 s (60 irreducible k-points) to 46 s (2,428 irreducible k-points) on 4 vCPUs (AMD EPYC), summing to 70 s.", "BoltzTraP2, band interpolation and Boltzmann transport (11 atoms, 7 bands, 7,069 irreducible k-points): 2.4 min on 32 vCPUs (AMD EPYC).", "Together these used 4.3 vCPU-hours."]}}